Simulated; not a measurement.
{"formula": "ErNbO4", "space_group": "C2/c", "property": "effective masses", "method": {"name": "r²SCAN without spin–orbit coupling or phonons, as the bare bands' conductivity masses, averaged over each edge's carriers at 300 K", "program": "Our DFT code and BoltzTraP2 26.3.1", "known_error": "We have no test with 4f electrons in the core, and in our tests against HSE06 with spin–orbit coupling, r²SCAN's mean masses were 8% off for the electrons of 12 semiconductors and 13% off for the holes of nine, which were mostly too light."}, "notes": ["A carrier's mass is the harmonic mean over directions.", "The distance to the next band is the least at one k-point, among the states within 0.1 eV of the edge.", "Real 4f levels, which are left out, can lie within the gap, and then take the place of a band edge.", "Coordinates of k are in the reciprocal axes of the conventional cell.", "The remaining notes are on the crystal's structure and ground state.", "Er is calculated as trivalent, with its 4f electrons held in the core, so their moment and levels are left out. Its PAW file is pslibrary's, regenerated with an added f projector that was set by agreement with VASP.", "The gap in r²SCAN is usually too narrow, but the 4f levels that are left out, above all Pr's and Tb's, can really lie inside a wide gap, and make the real one narrower still."], "values": {"electron_mass_mₑ": 2.0, "electron_masses_by_direction_mₑ": {"at 9° from c": 1.2, "at 9° from the normal to the bc plane": 2.0, "along b": 5.7}, "electron_density_of_states_mass_mₑ": 3.6, "effective_density_of_conduction_states_at_300_K_per_cm3": 1.7e+20, "conduction_bottom_at": "near k = (0.1, 0, 0.4)", "distance_to_the_next_conduction_band_eV": 0.0, "hole_mass_mₑ": 2.3, "hole_masses_by_direction_mₑ": {"at 22° from the normal to the bc plane": 1.3, "at 22° from c": 2.4, "along b": 7.8}, "hole_density_of_states_mass_mₑ": 2.9, "effective_density_of_valence_states_at_300_K_per_cm3": 1.2e+20, "valence_top_at": "Γ", "distance_to_the_next_valence_band_eV": 0.09}, "structure": {"cell": {"a": 7.037, "b": 10.872, "c": 5.067, "beta": 132.05}, "sites": [["Er", "4e", 0, 0.1282, 0.25], ["Nb", "4e", 0, 0.6092, 0.25], ["O", "8f", 0.1633, 0.2884, 0.6624], ["O", "8f", 0.2508, 0.0322, 0.7951]], "relaxed_in": "r²SCAN", "starting_structure": "a calculated one from the Materials Project"}, "ground_state": {"method": "r²SCAN", "program": "our DFT code", "energy_above_hull_meV_per_atom": 0, "magnetic_order_without_4f_moments": "none"}, "run_times": {"this_property": ["Our DFT code, r²SCAN single point with band energies, 5 runs (12 atoms, 75 k-points): from 4 s (bands at 114 k-points) to 11 s (bands at 320 k-points) on 16 vCPUs, summing to 38 s.", "Our DFT code, r²SCAN single point with band energies (12 atoms, 75 k-points, bands at 1 k-point): 8 s on 4 vCPUs (AMD EPYC).", "BoltzTraP2, band interpolation and Boltzmann transport (12 atoms, 7 bands, 620 irreducible k-points): 10 s on 4 vCPUs (Intel Xeon).", "Together these used 11 vCPU-minutes."]}}